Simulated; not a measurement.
{"formula": "Na3Cr3GeSe8", "space_group": "R-3m", "property": "a calculation that gave no result", "of": {"calculation": "magnetocrystalline anisotropy", "settings": {"functional": "r2SCAN", "self-consistent": false}}, "method": {"name": "magnetocrystalline anisotropy, for the crystal as relaxed in r²SCAN", "program": "dft"}, "notes": ["The remaining notes are on the crystal's structure and ground state.", "r²SCAN can choose the wrong magnetic order, or give one to a crystal that really has none."], "caution": "The crystal's structure or ground state is in some doubt; see the notes after the results.", "structure": {"cell": {"a": 7.415, "c": 20.76}, "sites": [["Na", "9d", 0.5, 0, 0.5], ["Cr", "9e", 0.5, 0, 0], ["Ge", "3a", 0, 0, 0], ["Se", "6c", 0, 0, 0.2658], ["Se", "18h", 0.1651, 0.8349, 0.5993]], "relaxed_in": "r²SCAN", "starting_structure": "a calculated one from the Alexandria database"}, "ground_state": {"method": "r²SCAN", "program": "dft", "energy_above_hull_meV_per_atom": 16, "magnetic_order": "antiferromagnetic"}, "notes_on_the_results": {"notes": ["The anisotropy is not settled, since the spins' response to spin–orbit coupling comes out unstable. An unstable response may be the method's fault, or the calculated collinear order may be no minimum.", "The remaining notes are on the crystal's structure and ground state.", "In its magnetic order, a distortion strains the crystal by up to 0.3% and shifts atoms by up to 0.02 Å, which is averaged out in the structure that is given.", "Without a U, the gap in r²SCAN of a compound with moments on an open d shell can be several times too narrow."]}, "run_times": {"this_calculation": ["r²SCAN single point with force-theorem magnetic anisotropy, stopped by an error, 3 runs (30 atoms, 24 k-points, spin-polarised): 5.7 to 18 min each on 16 vCPUs (Intel Xeon), summing to 32 min."]}}